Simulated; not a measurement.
{"formula": "Sr2MnReO6", "space_group": "P2_1/c", "property": "surface energy and work function", "of": {"face": "(0 0 1)", "terminations": ["Sr2O1.5 (out of Sr2O2), with 2 O at 1.77 Å beneath it as cut", "0.5 O (out of Sr2O2), with 2 O at 1.71 Å beneath it as cut"]}, "method": {"name": "r²SCAN on a slab", "program": "dft"}, "notes": ["The cut shares one plane's atoms unevenly between the two sides, and a face that ends in a whole plane can have very different values.", "The cut breaks 25.3 Sr–O (2.54 to 3.10 Å), 4.7 Mn–O (2.07 Å) and 1.6 Re–O (1.94 Å) bonds per nm², besides 6.3 Sr–O (3.17 to 3.21 Å) contacts, for the two new faces together.", "The slab's two sides differ, so its energy and stress are their means, and any pair of numbers is in the order of the terminations.", "The slab is bare and stoichiometric. A learned potential (PET-OMat) chose its cut and starting positions, from which r²SCAN relaxed it, with its middle held.", "The values leave out spin–orbit coupling.", "The remaining notes are on the crystal's structure and ground state.", "Without a U, r²SCAN can turn an insulating oxide or halide with moments into a metal.", "The magnetic orders were compared without spin–orbit coupling, which is strong on Re, and can change which is lowest.", "r²SCAN can give a metal moments that are too large, or that the real one lacks, and can choose the wrong order."], "caution": "Some of these results are doubtful; see the notes after them.", "values": {"mean_surface_energy_J_per_m2": null, "work_function_eV": null}, "structure": {"cell": {"a": 5.625, "b": 5.622, "c": 9.708, "beta": 125.12}, "sites": [["Sr", "4e", 0.2521, 0.0212, 0.751], ["Mn", "2a", 0, 0, 0], ["Re", "2d", 0.5, 0, 0.5], ["O", "4e", 0.2076, 0.0072, 0.258], ["O", "4e", 0.2622, 0.705, 0.0249], ["O", "4e", 0.3149, 0.2275, 0.0271]], "relaxed_in": "r²SCAN", "starting_structure": "a calculated one from the Open Quantum Materials Database", "slab": {"atoms": 80, "thickness_A": 15.9, "surface_cell": {"a": 7.95, "b": 7.95, "gamma": 90.0}}}, "ground_state": {"method": "r²SCAN", "program": "dft", "energy_above_hull_meV_per_atom": 0, "magnetic_order": "ferrimagnetic"}, "notes_on_the_results": {"notes": ["The slab, or the cell that it's set against, may not have kept the crystal's state of spins and orbitals. So its figures are unreliable, and none is given as a value.", "In r²SCAN+U (U = 1.7 eV on Mn) the crystal is a metal. Here it's relaxed and cut without the U, which our slabs keep only for closed shells, or for magnets with a clear gap. The slab's d or f electrons may still have settled in other orbitals than the crystal's, which isn't checked directly."], "on_the_method": {"known_error": "None applies, since it gives no value."}}, "run_times": {"this_property": ["The learned potential PET-OMat, first guess at the structure, which DFT may not use (20 atoms): 7 s on 4 vCPUs (AMD EPYC).", "The learned potential PET-OMat, screening and relaxations of candidate slabs, 3 runs (at most 96 atoms): from 1.9 min (1 face) to 5.8 min (14 faces) on 16 vCPUs (AMD EPYC), summing to 11 min.", "r²SCAN relaxation in a fixed cell, 5 runs (spin-polarised, cell with vacuum): from 2.3 min (40 atoms, 35 k-points, 7 steps) to 19 min (80 atoms, 25 k-points, 17 steps) on 16 vCPUs (AMD EPYC), summing to 42 min.", "r²SCAN single point, 10 runs (spin-polarised): from 64 s (20 atoms, 900 k-points) to 9.5 min (80 atoms, 49 k-points, cell with vacuum) on 16 vCPUs (AMD EPYC), summing to 33 min.", "Together these used 23 vCPU-hours.", "These runs were for 5 cuts of its faces together."]}}